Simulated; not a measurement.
{"formula": "YCoC2", "space_group": "Amm2", "property": "Bader charges", "method": {"name": "r²SCAN, with Bader's analysis of the density", "program": "our DFT code", "known_error": "In our tests on over 100 crystals, our DFT code's and VASP's mean charges of an element differed by 0.01 e in the median, and by about 0.3 e at most, in perchlorates, where our DFT code's match a calculation with all the electrons."}, "notes": ["A Bader charge is not an oxidation state: in a salt it's usually smaller, and in an alloy it also counts how the atoms share the space.", "Our own script averages the atoms' charges, and gives any maximum of the density on a bond between two like atoms of a non-metal or metalloid to those atoms.", "Electrons between the atoms, as in an electride, count as an atom's unless the density has a maximum there.", "The remaining notes are on the crystal's structure and ground state.", "The crystal lies 5 meV per atom above another structure of this formula, one built by analogy with a form of SmCoC₂, in space group Cc.", "r²SCAN puts the magnetic metals Cr, Fe and Co too low in energy beside many of their compounds, so one that has been made can seem unstable, most of all where that element is among its competing phases."], "values": {"mean_charges_e": {"Y": 1.88, "Co": 0.1, "C": -0.99}, "mean_basin_volumes_Å3": {"Y": 13.3, "Co": 12.7, "C": 10.9}}, "structure": {"cell": {"a": 3.582, "b": 4.473, "c": 5.958}, "sites": [["Y", "2a", 0, 0, 0], ["Co", "2b", 0.5, 0, 0.3847], ["C", "4e", 0.5, 0.1538, 0.6932]], "relaxed_in": "r²SCAN", "starting_structure": "a calculated one from the Materials Project"}, "ground_state": {"method": "r²SCAN", "program": "our DFT code", "energy_above_hull_meV_per_atom": 5, "magnetic_order": "none"}, "run_times": {"this_property": ["Our DFT code, r²SCAN single point with Bader charges (4 atoms, 4,500 k-points): 30 s on 4 vCPUs (AMD EPYC)."]}}